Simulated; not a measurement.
{"formula": "Hf3SiO8", "space_group": "I-42m", "property": "Raman spectrum", "method": {"name": "harmonic modes at Γ, from force constants, Born charges and Raman tensors by perturbation theory in r²SCAN, with Placzek's formula for a powder's areas at 532 nm and 300 K, off resonance", "program": "The DFT code, with our own scripts for the modes, their symmetries and their areas", "known_error": "In our tests on 40 insulators, half of 110 measured Raman lines were met within 1.4%, and nine in ten within 7%; the line of largest area was the one that is measured strongest in 8 of 10 crystals (whose spectra we took from memory), and no efficiency was set against a measured one."}, "notes": ["Strongest means of largest area. Widths aren't calculated, and a narrow line may stand taller.", "Only a few kinds of bond are examined in naming a mode's motion, so it may also stretch others.", "Wavevectors q are in the reciprocal axes of the conventional cell.", "The values leave out spin–orbit coupling.", "The remaining notes are on the crystal's structure and ground state.", "The gap in r²SCAN is typically 20 to 30% too narrow, by our tests."], "caution": "Some of these results are doubtful; see the notes after them.", "values": {"lines_allowed_by_symmetry": 22, "strongest_line_cm-1": 364, "strongest_line_percent_of_area": 22, "strongest_line_efficiency_1e-9_per_cm_per_sr": 58, "total_efficiency_1e-9_per_cm_per_sr": 260, "lines": [{"frequency_cm-1": 88, "symmetry": "B1", "area_percent_of_strongest": 2, "kinetic_energy_and_motion": "Hf 93%"}, {"frequency_cm-1": 109, "symmetry": "E", "area_percent_of_strongest": 2, "kinetic_energy_and_motion": "Hf 75%, O 22%"}, {"frequency_cm-1": 199, "symmetry": "E", "area_percent_of_strongest": 3, "kinetic_energy_and_motion": "Hf 85%, O 15%"}, {"frequency_cm-1": 212, "symmetry": "B2", "area_percent_of_strongest": 9, "kinetic_energy_and_motion": "Hf 78%"}, {"frequency_cm-1": 217, "symmetry": "E", "area_percent_of_strongest": 5, "kinetic_energy_and_motion": "O 52%, Hf 46%"}, {"frequency_cm-1": 243, "symmetry": "B2", "area_percent_of_strongest": 6, "kinetic_energy_and_motion": "O 52%, Hf 40%"}, {"frequency_cm-1": 301, "symmetry": "E", "area_percent_of_strongest": 7, "kinetic_energy_and_motion": "O 70%, Si 25%"}, {"frequency_cm-1": 340, "symmetry": "B2", "area_percent_of_strongest": 1, "kinetic_energy_and_motion": "O 74%, Si 25%"}, {"frequency_cm-1": 364, "symmetry": "A1", "area_percent_of_strongest": 100, "kinetic_energy_and_motion": "O 100%"}, {"frequency_cm-1": 369, "symmetry": "E", "area_percent_of_strongest": 7, "kinetic_energy_and_motion": "O 96%; turns SiO₄ groups"}, {"frequency_cm-1": 395, "symmetry": "B1", "area_percent_of_strongest": 8, "kinetic_energy_and_motion": "O 94%; bends SiO₄ groups"}, {"frequency_cm-1": 406, "symmetry": "A1", "area_percent_of_strongest": 20, "kinetic_energy_and_motion": "O 100%"}, {"frequency_cm-1": 510, "symmetry": "E", "area_percent_of_strongest": 23, "kinetic_energy_and_motion": "O 78%, Si 20%; bends SiO₄ groups"}, {"frequency_cm-1": 523, "symmetry": "E", "area_percent_of_strongest": 29, "kinetic_energy_and_motion": "O 96%; stretches Hf–O"}, {"frequency_cm-1": 563, "symmetry": "B2", "area_percent_of_strongest": 30, "kinetic_energy_and_motion": "O 79%, Si 19%; stretches Hf–O"}, {"frequency_cm-1": 586, "symmetry": "B2", "area_percent_of_strongest": 34, "kinetic_energy_and_motion": "O 96%; stretches Hf–O"}, {"frequency_cm-1": 605, "symmetry": "E", "area_percent_of_strongest": 83, "kinetic_energy_and_motion": "O 87%; stretches Hf–O"}, {"frequency_cm-1": 626, "symmetry": "B1", "area_percent_of_strongest": 45, "kinetic_energy_and_motion": "O 99%; stretches Hf–O"}, {"frequency_cm-1": 690, "symmetry": "A1", "area_percent_of_strongest": 19, "kinetic_energy_and_motion": "O 100%; stretches Hf–O"}, {"frequency_cm-1": 816, "symmetry": "A1", "area_percent_of_strongest": 17, "kinetic_energy_and_motion": "O 100%; stretches Si–O symmetrically"}, {"frequency_cm-1": 822, "symmetry": "B2", "area_percent_of_strongest": 3, "kinetic_energy_and_motion": "O 67%, Si 32%; stretches Si–O antisymmetrically"}, {"frequency_cm-1": 856, "symmetry": "E", "area_percent_of_strongest": 2, "kinetic_energy_and_motion": "O 65%, Si 35%; stretches Si–O antisymmetrically"}], "optical_modes_by_where_symmetry_allows_them": {"Raman": "4A1 + 3B1", "Raman and infrared": "6B2 + 9E", "neither Raman nor infrared": "2A2"}, "mean_electronic_permittivity": 4.35}, "structure": {"cell": {"a": 4.934, "c": 10.405}, "sites": [["Hf", "2a", 0, 0, 0], ["Hf", "4d", 0, 0.5, 0.25], ["Si", "2b", 0, 0, 0.5], ["O", "8i", 0.19, 0.19, 0.1614], ["O", "8i", 0.2026, 0.2026, 0.4162]], "relaxed_in": "r²SCAN", "starting_structure": "an ordered model of a disordered alloy, made by putting other elements into a structure from the Materials Project or the Crystallography Open Database and relaxing it with the learned potential PET-OMat"}, "ground_state": {"method": "r²SCAN", "program": "dft", "energy_above_hull_meV_per_atom": 58, "magnetic_order": "none"}, "notes_on_the_results": {"notes": ["The line at 605 cm⁻¹ is 83% as strong as the strongest, so a small error could make them change places.", "In the vibration at 364 cm⁻¹, with the largest move of an atom taken as 0.1 Å, the first-order changes of length include −0.03 to +0.07 Å for Hf–O (2.02 to 2.25 Å long, and changing most at 2.25).", "Polar modes are given at their transverse frequencies, with only the Raman area that is scattered within about 15 cm⁻¹ of those. Their longitudinal and oblique waves scatter at other frequencies, up to 929 cm⁻¹, and are left out of the lines, the total and the shares.", "Its harmonic spectrum, by frozen waves, has a mode of 18i cm⁻¹ at the zone-boundary point q = (0, 0, 1), so the crystal may distort at 0 K, and all of this is for the undistorted structure."]}, "run_times": {"this_property": ["r²SCAN DFPT Γ-point phonons, permittivity and Born charges with their ground state (12 atoms, 75 k-points, further k-points of its own for the field's response): 17 s on 16 vCPUs (AMD EPYC).", "r²SCAN DFPT Raman tensors and χ⁽²⁾ with their ground state (12 atoms, 4×4×4 k-mesh, further k-points of its own for the field's response): 26 s on 16 vCPUs (AMD EPYC).", "Together these used 11 vCPU-minutes."]}}